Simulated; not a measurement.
{"formula": "Ca2PdGa3", "space_group": "Cm", "property": "electric field gradients and quadrupole couplings", "method": {"name": "r²SCAN", "program": "our DFT code", "known_error": "In our tests on 74 crystals, 83 quadrupole couplings of various elements lay typically 10% from the measured ones, and within 25% four times in five, though small ones can be far off."}, "notes": ["The gradients are for atoms at rest. Vzz is the tensor's principal value of largest size. A coupling is the size of eQVzz/h, for the isotope's tabulated quadrupole moment Q (Stone, IAEA, INDC(NDS)-0833, 2021). A site's number counts its element's sites in the structure's order.", "The gradient at Pd is what is left of large parts that cancel. In our repeats of gradients over 0.3 × 10²¹ V/m² that passed our other checks, our DFT code's and VASP's sizes differed by over a quarter at 3 of 36 sites of Pd and 12 of 55 of Pt."], "caution": "Some of these results are doubtful; see the notes after them.", "structure": {"cell": {"a": 10.496, "b": 4.382, "c": 7.226, "beta": 131.72}, "sites": [["Ca", "2a", 0, 0, 0], ["Ca", "2a", 0.1028, 0, 0.6024], ["Pd", "2a", 0.3905, 0, 0.5858], ["Ga", "2a", 0.3851, 0, 0.2047], ["Ga", "2a", 0.7062, 0, 0.0125], ["Ga", "2a", 0.7217, 0, 0.4071]], "relaxed_in": "r²SCAN", "starting_structure": "a calculated one from the Alexandria database"}, "values": {"sites": {"Ca1": {"Vzz_1e21_V_per_m2": 1.09, "asymmetry": 0.26, "isotope": "43Ca", "quadrupole_coupling_size_MHz": 1.08, "highest_NQR_line_MHz": 0.229}, "Ca2": {"Vzz_1e21_V_per_m2": 1.47, "asymmetry": 0.65, "isotope": "43Ca", "quadrupole_coupling_size_MHz": 1.45, "highest_NQR_line_MHz": 0.297}, "Pd": {"Vzz_1e21_V_per_m2": 5.57, "asymmetry": 0.79, "isotope": "105Pd", "quadrupole_coupling_size_MHz": 88.9, "highest_NQR_line_MHz": 24.4}, "Ga1": {"Vzz_1e21_V_per_m2": 4.74, "asymmetry": 0.58, "Vzz_axis": "at 84° to its shortest bond (to Ga)", "isotope": "69Ga", "quadrupole_coupling_size_MHz": 19.6, "highest_NQR_line_MHz": 10.3}, "Ga2": {"Vzz_1e21_V_per_m2": 3.07, "asymmetry": 0.51, "Vzz_axis": "along c (towards a neighbouring Ga)", "isotope": "69Ga", "quadrupole_coupling_size_MHz": 12.7, "highest_NQR_line_MHz": 6.61}, "Ga3": {"Vzz_1e21_V_per_m2": 4.53, "asymmetry": 0.17, "Vzz_axis": "at 76° to its shortest bond (to Pd)", "isotope": "69Ga", "quadrupole_coupling_size_MHz": 18.7, "highest_NQR_line_MHz": 9.41}}}, "ground_state": {"method": "r²SCAN", "program": "our DFT code", "energy_above_hull_meV_per_atom": 0, "magnetic_order": "none"}, "notes_on_the_results": {"notes": ["By Löwdin's projections, Ga1's p orbital along the axis of Vzz holds 0.71 electrons, and the two across it 0.79 each on average; Ga2's p orbital along the axis of Vzz holds 0.77 electrons, and the two across it 0.82 each on average; Ga3's p orbital along the axis of Vzz holds 0.69 electrons, and the two across it 0.82 each on average. These counts move charge from anions to cations, so they compare only between sites with like neighbours, and to about 0.03 electron. In our tests an imbalance of under 0.2 electron followed the gradient poorly.", "At Ca1, Ca2 and Pd, a coarser mesh of k-points may change the gradient by up to a quarter, or by 0.04 × 10²¹ V/m² where it is small."]}, "run_times": {"this_property": ["Our DFT code, r²SCAN single point with electric field gradients, 2 runs (6 atoms): 28 s (1,728 k-points) and 48 s (3,456 k-points) on 16 vCPUs (AMD EPYC).", "Our DFT code, r²SCAN single point (6 atoms, 768 k-points): 53 s on 4 vCPUs (AMD EPYC).", "Together these used 24 vCPU-minutes."]}}